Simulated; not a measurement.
{"formula": "GeSiS3", "space_group": "P2_1/c", "property": "spin–orbit splittings at the band edges", "method": {"name": "r²SCAN with spin–orbit coupling", "program": "dft", "known_error": "In our tests on 11 semiconductors with no atom heavier than tellurium, r²SCAN's split-off energies were typically 5% under the measured ones (in Carrier and Wei, arXiv:cond-mat/0403409), while its gaps are usually too narrow, and its spin splittings have had only one test against measurement (Sakano et al., arXiv:1205.3005)."}, "notes": ["The bands, and so the gap, were made self-consistent with spin–orbit coupling, with no atom moved.", "The crystal has an inversion, which with time reversal keeps every level twofold, so no band's spins are split.", "Coordinates of k are in the reciprocal axes of the conventional cell.", "The remaining notes are on the crystal's structure and ground state.", "The gap in r²SCAN+rVV10 is typically 20 to 30% too narrow, by our tests."], "structure": {"cell": {"a": 7.05, "b": 10.49, "c": 6.562, "beta": 107.14}, "sites": [["Ge", "4e", 0.1245, 0.0429, 0.2774], ["Si", "4e", 0.3083, 0.7245, 0.4861], ["S", "4e", 0.0492, 0.664, 0.9], ["S", "4e", 0.2169, 0.5295, 0.4398], ["S", "4e", 0.5084, 0.7355, 0.8039]], "relaxed_in": "r²SCAN+rVV10", "starting_structure": "a calculated one from the Alexandria database"}, "values": {"r²SCAN_gap_without_the_coupling_eV": 2.38, "r²SCAN_gap_with_the_coupling_eV": 2.38, "valence_top_at": "near k = (0.32, 0, −0.05)", "conduction_bottom_at": "zone-boundary point k = (0.5, 0, 0)", "valence_spin_splitting_meV": 0, "valence_spin_splitting_coefficient_α_eV_Å": 0, "conduction_spin_splitting_meV": 0, "conduction_spin_splitting_coefficient_α_eV_Å": 0}, "ground_state": {"method": "r²SCAN+rVV10", "program": "dft", "energy_above_hull_meV_per_atom": 26, "magnetic_order": "none"}, "notes_on_the_results": {"notes": ["Without the coupling, neither edge is a threefold level that lies clear of the other bands, so no split-off energy is given."]}, "run_times": {"this_property": ["r²SCAN single point (20 atoms, 24 k-points): 13 s on 4 vCPUs (AMD EPYC).", "r²SCAN single point (20 atoms, 90 k-points): 5 s on 16 vCPUs (AMD EPYC).", "r²SCAN single point with band energies, 3 runs (20 atoms, 24 k-points): from 5 s (bands at 25 k-points) to 9 s (bands at 78 k-points) on 16 vCPUs, summing to 22 s.", "r²SCAN+SOC single point with band energies (20 atoms, 24 k-points, with a search for the band edges): 11 min on 16 vCPUs (AMD EPYC).", "Together these used 3.1 vCPU-hours."]}}